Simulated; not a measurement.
{"property": "how strain changes a hop's barrier", "host": "rutile SnO2", "formula": "SnO2", "defect": "an interstitial Mn", "symbol": "Mn_i", "method": "Plane-wave PAW DFT, in a supercell of 120 sites with one k-point away from Γ, Gaussian smearing of 0.01 eV and no symmetry, at 0 K and without vibrations, dispersion or spin–orbit coupling. The starts are the lowest form and the highest saddle of the lowest path for long-range travel that a search with elastic bands had found in r²SCAN, without strain and with an older build. r²SCAN relaxed the atoms to 0.005 eV/Å without strain, and to 0.01 at each strain of the series. The saddle, to twice those forces, came from a minimum-mode search that tested its curvature and order once but not its ends, and was mostly followed by relaxations across that mode and our own Newton steps along it. HSE06 and PBEsol each moved the atoms again, without strain. Each method has its own lattice and elastic constants, and its cutoff's middle is 570 eV in r²SCAN, 510 eV in HSE06 and 510 eV in PBEsol. Each relaxed cell was searched for lower electronic states, with an open shell's net spin held. A strained one starts from the unstrained structure and magnetic order, so another form may come lower under strain. Dipoles come from the stress less the perfect supercell's, averaged over the defect's own symmetry. Charged formation energies have Kumagai and Oba's correction, with r²SCAN's static permittivity and its slope in the strain. Their dipoles take the band edge's own slope, in place of the program's estimated offset. A barrier is a plain difference of energies.", "known_error": "This kind missed its check against measurements. The main methods missed five measured migration volumes, all small, by 93% of their mean size on average. Only one was in a host with a gap, germanium, where r²SCAN has the right sign but over twice the size. No saddle's anisotropy was checked. A migration volume can depend on the supercell's size, mostly in oxides and Ge. In r²SCAN a larger supercell changed 13 of 77 migration volumes by over 10% and 0.5 Å³, with a median of 19% among those. Ten of them were among the 32 in oxides, and two among the five in Ge.", "definitions": "Strain and stress are positive in tension. The conventional cell's a lies along x and its b in the plane of x and y, and tensors are listed as xx, yy, zz, yz, xz and xy. The elastic dipole is minus the formation energy's slope in the strain, with the atoms' chemical potentials fixed. The relaxation volume is that energy's slope in the pressure, where 1 Å³ is 6.24 meV/GPa. It's the crystal's change of volume at a fixed number of sites. An atom's listed neighbours are only its nearest, and may leave out bonds that are over about a tenth longer. A charged defect's values depend on where its electrons go, and have the Fermi level tied to the valence band's top unless they name the conduction band. Where a strain splits either edge, dipoles and slopes take its mean. The barrier is the saddle's energy over the lowest form's, which needn't lie beside it, and leaves out the defect's formation. The migration dipole is the saddle's less the mean over the lowest form's orientations, and a positive migration volume means that pressure raises the barrier. Under biaxial strain the crystal is a film on the named plane with a free face, and under uniaxial stress a bar along the named direction with free sides, both by linear elasticity. Slopes are for the printed orientation under each equivalent plane or direction. The series takes at each sign the one that lowers the energy most, as if the defect could turn, and does so for the form and the saddle separately, so it gives the easiest copy of this hop, which needn't be enough for long-range travel. The barrier's slopes hold only while a strain splits the lowest form's orientations by less than kT.", "notes": ["This charge needn't be the stable one at a given Fermi level.", "Without strain, one such path runs only along one line, or any equivalent one, and the search found none as low that spreads further.", "All the methods share a supercell and k-point that needn't have the host's symmetry. Where an unpaired electron has nearly equal orbitals to choose from, that can pick one or turn the dipole."], "host_crystal": {"space_group": "P4_2/mnm", "a_b_c_Å": {"r²SCAN": [4.76, 4.76, 3.201], "HSE06": [4.755, 4.755, 3.188], "PBEsol": [4.769, 4.769, 3.212]}, "volume_per_atom_Å3": {"r²SCAN": 12.08, "HSE06": 12.01, "PBEsol": 12.18}, "bulk_modulus_GPa": {"r²SCAN": 203, "HSE06": 206, "PBEsol": 187}, "elastic_constants_in_r²SCAN_GPa": {"C11": 255, "C12": 174, "C13": 152, "C33": 437, "C44": 100, "C66": 205}, "band_gap_eV": {"r²SCAN": 1.78, "HSE06": 2.94, "PBEsol": 0.92}, "gap_under_pressure_meV_per_GPa": {"r²SCAN": 53.5, "HSE06": 55.0, "PBEsol": 53.6}}, "lowest_form": {"charge": 3, "net_spin_μB": 4, "structure_in_r²SCAN": {"point_group_within_0.04_Å": "2/m", "in_words": "One Mn lies between the sites, with 2 O at 1.83 Å and 4 O at 2.11 Å. The host's other largest moves are Sn by 0.36 Å and Sn by 0.36 Å. The largest moments, in μB, are 3.54 on Mn.", "nearest_atoms_Å": ["Mn 0.00 0.00 0.00", "O -0.99 -1.53 0.00", "O 0.99 1.53 0.00", "O -1.33 0.81 -1.43", "O 1.33 -0.81 1.43", "O 1.33 -0.81 -1.43", "O -1.33 0.81 1.43", "Sn -2.74 -0.01 0.00", "Sn 2.74 0.01 0.00"]}, "Bader_charges_and_volumes_in_r²SCAN": "Mn +1.75 e and 7.4 Å³; the perfect host's O -1.31 e and 13.2 Å³; the perfect host's Sn +2.63 e and 9.9 Å³", "elastic_dipole_eV": {"r²SCAN": [10.9, 17.7, 8.1, 0.0, 0.0, -1.0], "HSE06": [11.7, 18.3, 7.6, 0.0, 0.0, -1.1], "PBEsol": [9.3, 16.0, 7.8, 0.0, 0.0, -1.2]}, "relaxation_volume_Å3": {"r²SCAN": 10.4, "HSE06": 10.7, "PBEsol": 10.2}, "relaxation_volume_with_the_Fermi_level_at_the_conduction_band_Å3": {"r²SCAN": 36.1, "HSE06": 37.2, "PBEsol": 36.0}}, "saddle": {"charge": 3, "net_spin_μB": 4, "structure_in_r²SCAN": {"point_group_within_0.04_Å": "-4", "in_words": "One Mn lies between the sites, with 4 O at 1.87 Å. The host's other largest moves are Sn by 0.33 Å, Sn by 0.33 Å, Sn by 0.33 Å and Sn by 0.33 Å. The largest moments, in μB, are 3.51 on Mn.", "nearest_atoms_Å": ["Mn 0.00 0.00 0.00", "O -1.47 0.94 0.65", "O 0.94 1.47 -0.65", "O 1.47 -0.94 0.65", "O -0.94 -1.47 -0.65", "Sn 2.70 0.01 -0.85", "Sn 0.01 -2.70 0.85", "Sn -2.70 -0.01 -0.85", "Sn -0.01 2.70 0.85"]}, "Bader_charges_and_volumes_in_r²SCAN": "Mn +1.70 e and 8.2 Å³", "elastic_dipole_eV": {"r²SCAN": [16.8, 16.8, 8.6, 0.0, 0.0, 0.0], "HSE06": [17.8, 17.8, 8.3, 0.0, 0.0, 0.0], "PBEsol": [15.0, 15.0, 8.2, 0.0, 0.0, 0.0]}, "relaxation_volume_Å3": {"r²SCAN": 12.1, "HSE06": 12.6, "PBEsol": 11.9}, "relaxation_volume_with_the_Fermi_level_at_the_conduction_band_Å3": {"r²SCAN": 37.8, "HSE06": 39.1, "PBEsol": 37.7}}, "hop": {"largest_moves_between_its_ends": "Mn by (0.0, 0.0, -1.6) Å", "barrier_eV": {"r²SCAN": 0.64, "HSE06": 0.64, "PBEsol": 0.55}, "migration_dipole_eV": {"r²SCAN": [2.6, 2.6, 0.5, 0.0, 0.0, 0.0], "HSE06": [2.8, 2.8, 0.7, 0.0, 0.0, 0.0], "PBEsol": [2.3, 2.3, 0.5, 0.0, 0.0, 0.0]}, "migration_volume_Å3": {"r²SCAN": 1.7, "HSE06": 1.9, "PBEsol": 1.7}, "slopes_of_the_barrier": {"meV_per_%_of_biaxial_strain": {"(0 0 1)": {"r²SCAN": -47, "HSE06": -52, "PBEsol": -42}}, "meV_per_%_of_strain_under_uniaxial_stress": {"[1 0 0], [0 1 0]": {"r²SCAN": -9, "HSE06": -11, "PBEsol": -8}}}, "classical_rates_with_an_assumed_prefactor_of_1e13_per_s": {"at_400_°C": {"log10_of_hops_per_s": {"r²SCAN": 8.2, "HSE06": 8.2, "PBEsol": 8.9}, "factor_at_1_GPa_of_pressure": {"r²SCAN": 0.83, "HSE06": 0.81, "PBEsol": 0.83}, "range_of_the_methods_in_decades": 0.6}}}, "agreement_of_the_methods": "Each of the defect's volumes and slopes has 3 methods. Of the 7 that aren't close to zero, they agree on every sign, and their range is a median 6% of the largest size.", "series_in_r²SCAN": {"hydrostatic_pressure": {"volume_change_%": [-1.5, 0.0, 1.5], "pressure_GPa": [3.18, 0.0, -2.92], "lowest_form": {"mean_distance_from_Mn_to_its_2_nearest_O_Å": [1.827, 1.829, 1.832]}, "saddle": {"mean_distance_from_Mn_to_its_4_nearest_O_Å": [1.864, 1.868, 1.871]}, "barrier_eV": [0.669, 0.637, 0.603]}, "biaxial_strain_on_(0 0 1)": {"strain_%": [-2.0, -1.0, 0.0, 1.0, 2.0], "stress_GPa": [-6.9, -3.34, 0.0, 3.11, 6.0], "volume_change_per_unit_strain": 1.31, "lowest_form": {"mean_distance_from_Mn_to_its_2_nearest_O_Å": [1.824, 1.826, 1.829, 1.832, 1.836]}, "saddle": {"mean_distance_from_Mn_to_its_4_nearest_O_Å": [1.859, 1.863, 1.868, 1.872, 1.877]}, "barrier_eV": [0.73, 0.683, 0.637, 0.588, 0.535]}, "uniaxial_stress_along_[1 0 0]_unless_another_is_named": {"strain_%": [-1.0, 0.0, 1.0], "stress_GPa": [-1.27, 0.0, 1.29], "volume_change_per_unit_strain": 0.26, "lowest_form": {"direction": ["[1 0 0]", null, "[0 1 0]"], "mean_distance_from_Mn_to_its_2_nearest_O_Å": [1.831, 1.829, 1.832]}, "saddle": {"mean_distance_from_Mn_to_its_4_nearest_O_Å": [1.867, 1.868, 1.869]}, "barrier_eV": [0.702, 0.637, 0.682]}}, "run_times": ["r²SCAN relaxation and search for lower states of the perfect supercell, in the DFT code (120 atoms): 69 s on 8 vCPUs (AMD EPYC).", "r²SCAN relaxation and search for lower states, in the DFT code (121 atoms): 191 s on 8 vCPUs (AMD EPYC).", "r²SCAN relaxations and searches for lower states under strain of the perfect supercell, in the DFT code, 4 runs (120 atoms): 148 to 257 s each on 8 vCPUs (AMD EPYC, Intel Xeon).", "r²SCAN relaxations and searches for lower states under strain, in the DFT code (121 atoms): 4,544 s on 8 vCPUs (Intel Xeon).", "r²SCAN saddle search and search for lower states, in the DFT code (121 atoms): 940 s on 8 vCPUs (Intel Xeon).", "r²SCAN saddle searches and searches for lower states under strain, in the DFT code (121 atoms): 1,140 s on 8 vCPUs (AMD EPYC).", "HSE06 relaxation and search for lower states of the perfect supercell, in the DFT code (120 atoms): 27 s on one H200.", "HSE06 relaxation and search for lower states, in the DFT code (121 atoms): 26 s on one H100.", "HSE06 saddle search and search for lower states, in the DFT code (121 atoms): 27 s on one H100.", "PBEsol relaxation and search for lower states of the perfect supercell, in the DFT code (120 atoms): 44 s on 8 vCPUs (AMD EPYC).", "PBEsol relaxation and search for lower states, in the DFT code (121 atoms): 681 s on 8 vCPUs (Intel Xeon).", "PBEsol saddle search and search for lower states, in the DFT code (121 atoms): 81 s on 8 vCPUs (AMD EPYC)."]}